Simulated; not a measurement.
{"formula": "Ti2InC", "space_group": "P6_3/mmc", "property": "relaxed structure and ground state", "method": {"name": "r²SCANh", "program": "dft", "in_general": "The crystal is relaxed with density functional theory in a plane-wave PAW code, using r²SCANh, a hybrid of r²SCAN with a tenth of exact exchange, with spin. DFT starts from a learned potential's guess (PET-MAD or PET-OMat) where that lies near the starting structure, and from the starting structure too where the guess goes far. A few collinear magnetic orders are tried wherever a moment survives, and the relaxation keeps the starting symmetry unless such an order lowers it. All this is at 0 K, for perfectly ordered crystals, without zero-point energy, spin–orbit coupling, a Hubbard U or long-range dispersion forces. Here r²SCAN relaxes each crystal first and searches its magnetic orders. r²SCANh then relaxes it again on a coarser k-mesh, and its energy is corrected to the usual mesh by the change that r²SCAN shows between the two. That leaves an error of about 2 meV per atom in an insulator, and up to 20 in a metal. Where both functionals give a crystal no moments and a gap of over 0.15 eV, and r²SCAN shows that the coarser mesh displaces its structure, that is corrected in the same way."}, "notes": ["r²SCANh began from r²SCAN's result, and ran on a coarser k-mesh. Its energy is corrected to the usual mesh by the change that r²SCAN shows between the two, which in a metal leaves it uncertain by 5 to 20 meV per atom."], "values": {"volume_Å3_per_atom": 14.89, "density_g_per_cm3": 6.2, "band_gap_eV": 0.0, "magnetic_order": "none"}, "structure": {"cell": {"a": 3.122, "c": 14.12}, "sites": [["Ti", "4f", "1/3", "2/3", 0.5783], ["In", "2c", "1/3", "2/3", 0.25], ["C", "2a", 0, 0, 0]], "relaxed_in": "r²SCANh", "starting_structure": "a calculated one from the Materials Project", "before_relaxation": {"space_group": "P6_3/mmc", "cell": {"a": 3.136, "c": 14.131}, "sites": [["Ti", "4f", "1/3", "2/3", 0.5788], ["In", "2c", "1/3", "2/3", 0.25], ["C", "2a", 0, 0, 0]]}}, "notes_on_the_results": {"notes": ["Relaxed Ti₂InC: space group P6_3/mmc, 8 atoms in the primitive cell, 14.89 Å³ per atom, 6.20 g/cm³", "Neighbours: Ti has 3 C at 2.11 Å, 9 Ti (3 at 2.85 and 6 at 3.12 Å) and 3 In at 3.02 Å. In has 6 Ti at 3.02 Å and 6 In at 3.12 Å [anticuboctahedron]. C has 6 Ti at 2.11 Å [CTi₆ octahedron, angles 85 to 95°].", "Formation energy: −0.835 eV per atom, from hcp Ti (space group P6_3/mmc), tetragonal In (space group I4/mmm) and graphite (space group P6_3/mmc).", "Magnetism: no moments. No lower state with moments came from a search in r²SCAN, or from a start with high spins in r²SCANh.", "r²SCAN had relaxed the crystal to 15.01 Å³ per atom.", "Band gap (r²SCANh): none, so it is a metal."]}, "run_times": {"this_calculation": ["r²SCAN single point, 7 runs (8 atoms): from 4 s (128 k-points) to 12 s (1,024 k-points) on 4 vCPUs, summing to 52 s.", "r²SCAN relaxation (8 atoms, 432 k-points, 5 steps): 9 s on 4 vCPUs (AMD EPYC).", "r²SCANh single point, 3 runs (8 atoms, 128 k-points): from 30 s to 99 s (spin-polarised) on 16 vCPUs, summing to 3.3 min.", "r²SCANh relaxation (8 atoms, 128 k-points, 5 steps): 2.0 min on 16 vCPUs (Intel Xeon).", "Together these used 88 vCPU-minutes."]}}